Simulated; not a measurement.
{"formula": "CaSn2O3", "space_group": "Pnma", "property": "infrared spectrum", "method": {"name": "r²SCAN+rVV10, from the harmonic vibrations at Γ and the Born charges, with the response to a field in r²SCAN", "program": "dft", "known_error": "In our tests of r²SCAN on 200 measured infrared and Raman lines of 41 crystals, half of the frequencies were within 1.6% and nine in ten within 7%, soft ones worst, but no intensity was compared with a measurement."}, "notes": ["By symmetry, the optical modes are 10Ag + 8B1g + 10B2g + 8B3g, seen in Raman spectra alone; 9B1u + 7B2u + 9B3u, seen in infrared spectra alone; and 8Au, seen in neither.", "Only a few kinds of bond are examined in naming a mode's motion, so it may also stretch others.", "The lines are at their harmonic, transverse frequencies. Stability away from Γ wasn't calculated. Intensities are areas, averaged over directions and for a mole of the formula as it's written. A relative one has the largest as 100, and is null where symmetry forbids the line. Brackets give the direction of the field that is absorbed. Only the main shares of the kinetic energy are given.", "The values leave out spin–orbit coupling.", "The remaining notes are on the crystal's structure and ground state.", "The gap in r²SCAN+rVV10 is typically 20 to 30% too narrow, by our tests."], "caution": "Some of these results are doubtful; see the notes after them.", "structure": {"cell": {"a": 5.722, "b": 13.943, "c": 5.387}, "sites": [["Ca", "4c", 0.2269, 0.25, 0.0368], ["Sn", "8d", 0.2339, 0.6029, 0.0032], ["O", "4c", 0.3175, 0.25, 0.6193], ["O", "8d", 0.0074, 0.6429, 0.7196]], "relaxed_in": "r²SCAN+rVV10", "starting_structure": "a calculated one from the Open Quantum Materials Database"}, "values": {"infrared_active_lines": 25, "strongest_line_cm-1": 421, "its_intensity_km_per_mol": 1595, "total_intensity_km_per_mol": 5333, "highest_polar_longitudinal_frequency_cm-1": 712, "lines": [{"frequency_cm-1": 23, "symmetry": "B2g", "relative_intensity": null, "raman_active": true, "kinetic_energy": "Sn 72%, O 15%"}, {"frequency_cm-1": 26, "symmetry": "Ag", "relative_intensity": null, "raman_active": true, "kinetic_energy": "Sn 73%"}, {"frequency_cm-1": 34, "symmetry": "Au", "relative_intensity": null, "raman_active": false, "kinetic_energy": "Sn 91%"}, {"frequency_cm-1": 45, "symmetry": "B3g", "relative_intensity": null, "raman_active": true, "kinetic_energy": "Sn 91%"}, {"frequency_cm-1": 46, "symmetry": "B1g", "relative_intensity": null, "raman_active": true, "kinetic_energy": "Sn 76%"}, {"frequency_cm-1": 81, "symmetry": "B2u (∥ b)", "relative_intensity": 0, "raman_active": false, "kinetic_energy": "Sn 93%"}, {"frequency_cm-1": 84, "symmetry": "B1g", "relative_intensity": null, "raman_active": true, "kinetic_energy": "Sn 93%"}, {"frequency_cm-1": 120, "symmetry": "Au", "relative_intensity": null, "raman_active": false, "kinetic_energy": "Sn 90%"}, {"frequency_cm-1": 121, "symmetry": "B1g", "relative_intensity": null, "raman_active": true, "kinetic_energy": "Sn 72%"}, {"frequency_cm-1": 122, "symmetry": "Ag", "relative_intensity": null, "raman_active": true, "kinetic_energy": "Sn 69%, Ca 16%, O 15%"}, {"frequency_cm-1": 124, "symmetry": "B3g", "relative_intensity": null, "raman_active": true, "kinetic_energy": "Sn 90%"}, {"frequency_cm-1": 127, "symmetry": "B2g", "relative_intensity": null, "raman_active": true, "kinetic_energy": "Sn 75%, Ca 18%"}, {"frequency_cm-1": 127, "symmetry": "B3u (∥ a)", "relative_intensity": 0, "raman_active": false, "kinetic_energy": "Sn 64%, O 18%, Ca 18%"}, {"frequency_cm-1": 130, "symmetry": "B1u (∥ c)", "relative_intensity": 0, "raman_active": false, "kinetic_energy": "Sn 75%, Ca 19%"}, {"frequency_cm-1": 130, "symmetry": "B2u (∥ b)", "relative_intensity": 2, "raman_active": false, "kinetic_energy": "Sn 73%"}, {"frequency_cm-1": 143, "symmetry": "B3u (∥ a)", "relative_intensity": 0, "raman_active": false, "kinetic_energy": "Sn 64%, O 26%"}, {"frequency_cm-1": 145, "symmetry": "B2g", "relative_intensity": null, "raman_active": true, "kinetic_energy": "Sn 91%"}, {"frequency_cm-1": 147, "symmetry": "B1u (∥ c)", "relative_intensity": 0, "raman_active": false, "kinetic_energy": "Sn 90%"}, {"frequency_cm-1": 147, "symmetry": "Ag", "relative_intensity": null, "raman_active": true, "kinetic_energy": "Sn 54%, O 30%, Ca 16%"}, {"frequency_cm-1": 154, "symmetry": "B3g", "relative_intensity": null, "raman_active": true, "kinetic_energy": "Sn 86%"}, {"frequency_cm-1": 161, "symmetry": "Au", "relative_intensity": null, "raman_active": false, "kinetic_energy": "Sn 90%"}, {"frequency_cm-1": 163, "symmetry": "Ag", "relative_intensity": null, "raman_active": true, "kinetic_energy": "Sn 54%, Ca 25%, O 21%"}, {"frequency_cm-1": 169, "symmetry": "B3u (∥ a)", "relative_intensity": 0, "raman_active": false, "kinetic_energy": "Sn 47%, Ca 34%, O 20%"}, {"frequency_cm-1": 214, "symmetry": "B3g", "relative_intensity": null, "raman_active": true, "kinetic_energy": "Ca 88%"}, {"frequency_cm-1": 214, "symmetry": "Au", "relative_intensity": null, "raman_active": false, "kinetic_energy": "Ca 89%"}, {"frequency_cm-1": 219, "symmetry": "B1u (∥ c)", "relative_intensity": 0, "raman_active": false, "kinetic_energy": "Ca 59%, Sn 28%"}, {"frequency_cm-1": 221, "symmetry": "B3u (∥ a)", "relative_intensity": 6, "raman_active": false, "kinetic_energy": "O 75%"}, {"frequency_cm-1": 221, "symmetry": "Ag", "relative_intensity": null, "raman_active": true, "kinetic_energy": "O 73%"}, {"frequency_cm-1": 222, "symmetry": "B2g", "relative_intensity": null, "raman_active": true, "kinetic_energy": "Ca 61%, Sn 27%"}, {"frequency_cm-1": 223, "symmetry": "B1g", "relative_intensity": null, "raman_active": true, "kinetic_energy": "O 95%"}, {"frequency_cm-1": 223, "symmetry": "B2u (∥ b)", "relative_intensity": 2, "raman_active": false, "kinetic_energy": "O 94%"}, {"frequency_cm-1": 252, "symmetry": "B1u (∥ c)", "relative_intensity": 0, "raman_active": false, "kinetic_energy": "Ca 60%, O 21%, Sn 19%"}, {"frequency_cm-1": 253, "symmetry": "B2g", "relative_intensity": null, "raman_active": true, "kinetic_energy": "Ca 62%, O 20%, Sn 19%"}, {"frequency_cm-1": 256, "symmetry": "Ag", "relative_intensity": null, "raman_active": true, "kinetic_energy": "O 65%, Ca 33%"}, {"frequency_cm-1": 259, "symmetry": "B3u (∥ a)", "relative_intensity": 16, "raman_active": false, "kinetic_energy": "O 65%, Ca 33%"}, {"frequency_cm-1": 259, "symmetry": "B1g", "relative_intensity": null, "raman_active": true, "kinetic_energy": "Ca 54%, Sn 40%"}, {"frequency_cm-1": 262, "symmetry": "B2u (∥ b)", "relative_intensity": 0, "raman_active": false, "kinetic_energy": "Ca 53%, Sn 41%"}, {"frequency_cm-1": 276, "symmetry": "Ag", "relative_intensity": null, "raman_active": true, "kinetic_energy": "Ca 80%"}, {"frequency_cm-1": 280, "symmetry": "B3u (∥ a)", "relative_intensity": 0, "raman_active": false, "kinetic_energy": "Ca 76%, Sn 18%"}, {"frequency_cm-1": 290, "symmetry": "B3g", "relative_intensity": null, "raman_active": true, "kinetic_energy": "O 87%"}, {"frequency_cm-1": 296, "symmetry": "Au", "relative_intensity": null, "raman_active": false, "kinetic_energy": "O 91%"}, {"frequency_cm-1": 296, "symmetry": "B2g", "relative_intensity": null, "raman_active": true, "kinetic_energy": "O 76%, Ca 22%"}, {"frequency_cm-1": 300, "symmetry": "B1u (∥ c)", "relative_intensity": 0, "raman_active": false, "kinetic_energy": "O 74%, Ca 24%"}, {"frequency_cm-1": 339, "symmetry": "B1u (∥ c)", "relative_intensity": 37, "raman_active": false, "kinetic_energy": "O 82%"}, {"frequency_cm-1": 339, "symmetry": "B1g", "relative_intensity": null, "raman_active": true, "kinetic_energy": "O 84%"}, {"frequency_cm-1": 341, "symmetry": "B2g", "relative_intensity": null, "raman_active": true, "kinetic_energy": "O 83%"}, {"frequency_cm-1": 342, "symmetry": "B2u (∥ b)", "relative_intensity": 7, "raman_active": false, "kinetic_energy": "O 80%"}, {"frequency_cm-1": 345, "symmetry": "B3g", "relative_intensity": null, "raman_active": true, "kinetic_energy": "O 88%", "motion": "stretches Sn–O"}, {"frequency_cm-1": 347, "symmetry": "Au", "relative_intensity": null, "raman_active": false, "kinetic_energy": "O 87%", "motion": "stretches Sn–O"}, {"frequency_cm-1": 369, "symmetry": "Ag", "relative_intensity": null, "raman_active": true, "kinetic_energy": "O 89%"}, {"frequency_cm-1": 371, "symmetry": "B3u (∥ a)", "relative_intensity": 4, "raman_active": false, "kinetic_energy": "O 90%"}, {"frequency_cm-1": 383, "symmetry": "Au", "relative_intensity": null, "raman_active": false, "kinetic_energy": "O 94%", "motion": "stretches Sn–O"}, {"frequency_cm-1": 391, "symmetry": "B3g", "relative_intensity": null, "raman_active": true, "kinetic_energy": "O 94%", "motion": "stretches Sn–O"}, {"frequency_cm-1": 392, "symmetry": "B1u (∥ c)", "relative_intensity": 18, "raman_active": false, "kinetic_energy": "O 90%"}, {"frequency_cm-1": 395, "symmetry": "B2g", "relative_intensity": null, "raman_active": true, "kinetic_energy": "O 89%"}, {"frequency_cm-1": 413, "symmetry": "B2g", "relative_intensity": null, "raman_active": true, "kinetic_energy": "O 99%"}, {"frequency_cm-1": 413, "symmetry": "B1u (∥ c)", "relative_intensity": 0, "raman_active": false, "kinetic_energy": "O 99%"}, {"frequency_cm-1": 421, "symmetry": "B2u (∥ b)", "relative_intensity": 100, "raman_active": false, "kinetic_energy": "O 91%", "motion": "stretches Sn–O"}, {"frequency_cm-1": 434, "symmetry": "Ag", "relative_intensity": null, "raman_active": true, "kinetic_energy": "O 92%"}, {"frequency_cm-1": 435, "symmetry": "B3u (∥ a)", "relative_intensity": 9, "raman_active": false, "kinetic_energy": "O 91%"}, {"frequency_cm-1": 530, "symmetry": "B2u (∥ b)", "relative_intensity": 0, "raman_active": false, "kinetic_energy": "O 95%", "motion": "stretches Sn–O"}, {"frequency_cm-1": 532, "symmetry": "B1g", "relative_intensity": null, "raman_active": true, "kinetic_energy": "O 95%", "motion": "stretches Sn–O"}, {"frequency_cm-1": 545, "symmetry": "B3u (∥ a)", "relative_intensity": 89, "raman_active": false, "kinetic_energy": "O 95%", "motion": "stretches Sn–O"}, {"frequency_cm-1": 548, "symmetry": "Ag", "relative_intensity": null, "raman_active": true, "kinetic_energy": "O 95%", "motion": "stretches Sn–O"}, {"frequency_cm-1": 570, "symmetry": "B1g", "relative_intensity": null, "raman_active": true, "kinetic_energy": "O 87%", "motion": "stretches Sn–O"}, {"frequency_cm-1": 642, "symmetry": "B3g", "relative_intensity": null, "raman_active": true, "kinetic_energy": "O 96%", "motion": "stretches Sn–O"}, {"frequency_cm-1": 649, "symmetry": "Au", "relative_intensity": null, "raman_active": false, "kinetic_energy": "O 96%", "motion": "stretches Sn–O"}, {"frequency_cm-1": 654, "symmetry": "B2g", "relative_intensity": null, "raman_active": true, "kinetic_energy": "O 96%", "motion": "stretches Sn–O"}, {"frequency_cm-1": 661, "symmetry": "B1u (∥ c)", "relative_intensity": 41, "raman_active": false, "kinetic_energy": "O 96%", "motion": "stretches Sn–O"}]}, "ground_state": {"method": "r²SCAN+rVV10", "program": "dft", "energy_above_hull_meV_per_atom": 114, "magnetic_order": "none"}, "notes_on_the_results": {"notes": ["The second strongest line, at 545 cm⁻¹, is 89% as strong as the strongest, so a small error could make them change places.", "The Born charges, as means over directions and each element's atoms, are 2.43 for Ca, 2.60 for Sn and −2.54 for O. A line's dipole needn't follow from the mean Born charges, since their principal values run from −4.45 to −1.42 for O."]}, "run_times": {"this_property": ["r²SCAN+rVV10 finite-difference Γ-point phonons with their ground state (24 atoms, 40 k-points): 2.1 min on 16 vCPUs (AMD EPYC).", "r²SCAN DFPT permittivity and Born charges with their ground state (24 atoms, 40 k-points, further k-points of its own for the field's response): 32 s on 16 vCPUs (AMD EPYC).", "Together these used 43 vCPU-minutes."]}}